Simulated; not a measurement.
{"material": "amorphous As₂₂Si₁₆Se₆₂", "nominal_atomic_percent": {"As": 22.0, "Se": 62.0, "Si": 16.0}, "how_its_cells_were_made": "A learned potential (a NEP) cooled 6 melts of about 100 atoms (starting temperature 1200 K) at 0.7 K/ps, under 0.3 GPa, and another, PET-MAD, annealed them. VASP, in r²SCAN+rVV10 without spin, then relaxed each glass's atoms and volume at 0 K. The melts were cooled under a load, which was chosen to bring six trial glasses near their measured densities. So fast a quench leaves more disorder than a real glass has, and the composition may really crystallise or unmix.", "cell": "Number 3 of 6. One cell's values scatter about the glass's.", "atoms_in_the_cell": {"As": 22, "Se": 62, "Si": 16}, "structure": {"method": "A learned potential's quench, last relaxed in r²SCAN+rVV10 by our DFT code.", "cubic_cell_side_angstrom": 14.419, "positions_angstrom": {"As": [[2.94, 6.98, 10.21], [7.53, 11.2, 7.08], [9.66, 7.49, 11.51], [4.33, 11.89, 12.68], [6.47, 0.88, 10.73], [5.83, 8.53, 4.8], [0.87, 10.81, 11.35], [11.17, 10.01, 3.69], [5.92, 7.73, 8.23], [10.75, 5.97, 0.57], [5.33, 5.05, 5.66], [6.01, 7.09, 2.75], [12.89, 1.46, 1.81], [7.33, 5.65, 4.29], [13.48, 5.5, 5.92], [3.71, 3.0, 9.66], [3.26, 5.16, 11.93], [3.9, 14.07, 8.57], [10.75, 13.63, 12.49], [7.95, 10.31, 2.23], [2.7, 13.07, 14.21], [5.09, 1.73, 1.07]], "Se": [[12.58, 12.71, 9.16], [7.46, 13.33, 11.67], [12.46, 0.9, 12.75], [0.43, 3.59, 6.62], [6.49, 5.45, 7.78], [13.01, 5.92, 1.43], [2.16, 7.94, 1.56], [13.62, 1.6, 4.12], [11.49, 9.74, 7.5], [14.02, 6.0, 9.52], [1.5, 13.71, 8.4], [9.93, 10.85, 10.66], [10.52, 4.91, 8.27], [10.25, 10.48, 1.54], [3.37, 10.54, 7.17], [11.2, 7.63, 13.36], [0.06, 2.78, 0.56], [1.13, 13.86, 12.54], [3.24, 1.13, 2.56], [9.86, 0.75, 3.86], [1.43, 11.28, 0.76], [11.64, 1.4, 7.16], [6.95, 2.14, 12.75], [0.52, 9.67, 9.22], [12.27, 11.87, 13.17], [5.94, 13.89, 0.76], [7.97, 2.45, 6.67], [11.11, 3.87, 13.74], [9.51, 14.08, 0.17], [14.26, 11.4, 6.0], [1.26, 5.3, 13.28], [1.17, 8.63, 12.46], [0.38, 6.76, 4.36], [3.49, 2.22, 13.72], [3.11, 5.19, 8.38], [8.29, 8.2, 8.59], [4.01, 1.86, 7.56], [4.59, 10.23, 3.6], [8.47, 5.37, 11.56], [9.53, 2.08, 10.04], [13.8, 13.68, 1.58], [3.16, 11.2, 10.72], [13.41, 9.65, 2.54], [2.91, 4.59, 2.23], [4.61, 6.21, 13.64], [2.79, 13.17, 4.9], [6.18, 12.88, 6.0], [10.69, 4.05, 4.64], [4.58, 9.85, 13.92], [8.38, 9.86, 4.5], [10.98, 7.61, 4.09], [9.26, 12.88, 7.45], [6.32, 11.16, 9.34], [3.92, 6.92, 5.33], [14.33, 7.13, 7.43], [7.81, 7.98, 1.45], [4.01, 0.41, 10.9], [7.28, 3.5, 3.11], [5.25, 7.42, 10.56], [12.07, 4.45, 11.68], [7.72, 8.82, 12.24], [1.34, 2.71, 10.19]], "Si": [[7.94, 9.82, 10.18], [11.52, 1.93, 4.93], [0.96, 4.38, 8.68], [13.4, 10.89, 8.05], [9.92, 2.73, 7.87], [4.37, 11.6, 5.4], [2.71, 6.02, 0.47], [2.37, 9.42, 14.25], [10.67, 11.55, 8.63], [10.13, 4.28, 10.45], [13.01, 7.5, 3.08], [8.84, 2.7, 4.53], [7.53, 0.07, 13.62], [1.84, 12.19, 6.73], [13.62, 13.63, 13.71], [2.24, 2.65, 1.17]]}}, "density": {"method": "The volume that VASP's r²SCAN+rVV10 gave after the learned potential's quench.", "known_error": "It was about 4% under the measured density in 32 chalcogenide glasses and films.", "g_per_cm3": 3.87}, "thermal_conductivity": {"method": "Calculated by the harmonic theory of Allen and Feldman, in r²SCAN+rVV10 without spin, by our plane-wave PAW DFT code. That relaxed the cell's atoms again at its volume, to 0.003 eV/Å, and found its force constants by perturbation theory, at 300 eV and Γ. They were interpolated to 4×4×4 wavevectors, with the long-ranged forces of the Born charges. A mode's diffusivity sums its couplings to the others by the heat flux, and we gave that sum's delta function a Gaussian's standard deviation of 0.44 meV, which is four spacings of the lower half of the modes. The modes have Bose–Einstein statistics, and the structure is frozen at every temperature. Anharmonicity, the long free paths of sound waves, any electrons' heat and a film's interfaces are left out.", "known_error": "It usually reads low, and it failed its check on changes. For about 35 chalcogenide glasses and films at room temperature, it gave a median of about 0.75 of the measured value, and 0.6 to 1.15 for eight in ten. Most bulk selenides read about 0.7, as did Ge₂Sb₂Te₅, the best-measured film, while one laboratory's films and two Te-rich glasses mostly read high. It followed the changes among bulk Ge–Ga–Se glasses, but among like tellurides it did worse than assuming none. Other temperatures are unchecked, and many such glasses soften or crystallise below 600 K.", "at_300_k_w_per_m_k": 0.142, "along_x_y_and_z_at_300_k_w_per_m_k": [0.177, 0.129, 0.12], "by_temperature_w_per_m_k": {"100 K": 0.125, "150 K": 0.134, "200 K": 0.138, "250 K": 0.141, "300 K": 0.142, "400 K": 0.144, "500 K": 0.145, "600 K": 0.145}}, "dielectric_response": {"method": "Perturbation theory in r²SCAN+rVV10 by our DFT code, on one shifted k-point, with the ions' part from the harmonic modes at Γ. One soft mode can dominate that part in a cell.", "known_error": "These weren't checked against measurements, and defect levels in a quenched cell's gap can inflate them. In 99 chalcogenide cells the electronic constant was a median 6% above that of a method in VASP, and the static one 9%.", "electronic_dielectric_constant": 6.15, "static_dielectric_constant": 9.41, "mean_born_charges_e": {"As": 1.51, "Se": -1.14, "Si": 2.32}}, "run_times": ["r²SCAN+rVV10 relaxation, perturbation theory with a field and Allen–Feldman sums in our DFT code (100 atoms): 1,038 s on 16 vCPUs (AMD EPYC)."]}